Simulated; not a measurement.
{"formula": "PaPoO", "space_group": "P4/nmm", "property": "band gap", "method": {"name": "HSE06, without phonons or spin–orbit coupling", "program": "dft", "known_error": "We have no test on such magnets, and in our tests on four magnetic dioxides of actinides HSE06 missed the measured gap by 0.3 eV on average."}, "notes": ["Spin–orbit coupling, which is left out, may narrow or close this gap.", "In our tests on 27 insulators with polonium, it took 0.7 eV off the gap in the median, and up to 1.5.", "HSE06 with spin–orbit coupling isn't set up here for magnets.", "The remaining notes are on the crystal's structure and ground state.", "Nearly all the compounds of Po from which the hull is built are copies of like elements' compounds, so a missing competing phase is likelier than usual.", "Few compounds of Pa have been made, so a missing competing phase is likelier than usual.", "A partly filled 5f shell has several states in r²SCAN, and a calculation can end in one that is up to 0.1 eV per atom above the lowest, with another gap and another ranking of the magnetic orders. In our tests, r²SCAN's volumes for metals with moments on uranium, plutonium or americium ran from 6% too small to 15% too large.", "The ground state's moments on protactinium are the spins alone, without the orbital moments that spin–orbit coupling brings. The real moments on protactinium, and their order, may be quite different, and in many such metals they vanish.", "DFT can miss strong correlation in the 5f bands of protactinium, so the real states at the Fermi level may be quite different.", "Without a U, r²SCAN+rVV10 can turn an insulating oxide or halide with moments into a metal.", "r²SCAN+rVV10 can give a metal moments that are too large, or that the real one lacks, and can choose the wrong order."], "caution": "Some of these results are doubtful; see the notes after them.", "values": {"band_gap_eV": 0.33, "gap_type": "direct", "valence_top_at": "Γ", "conduction_bottom_at": "Γ", "least_direct_gap_eV": 0.33, "band_gap_with_spin_orbit_eV": null, "sizes_of_the_largest_moments_within_atomic_spheres_μB": {"Pa": 0.82}}, "structure": {"origin_choice": 2, "cell": {"a": 3.956, "c": 8.975}, "sites": [["Pa", "2c", 0.25, 0.25, 0.1431], ["Po", "2c", 0.25, 0.25, 0.6611], ["O", "2a", 0.75, 0.25, 0]], "relaxed_in": "r²SCAN+rVV10", "starting_structure": "a guess, made by putting other elements into another crystal's structure, with its cell estimated from like compounds, by learned potentials and a fit to DFT's volumes"}, "ground_state": {"method": "r²SCAN+rVV10", "program": "dft", "energy_above_hull_meV_per_atom": 0, "band_gap_eV": 0.0, "band_gap_with_spin_orbit_eV": 0.0, "magnetic_order": "ferromagnetic"}, "notes_on_the_results": {"notes": ["Both edges belong to the majority spin.", "HSE06's state is the lower of two that were found with the d or f orbitals filled differently, by 44 meV per atom.", "The remaining notes are on the crystal's structure and ground state.", "Spin–orbit coupling takes the ground state's density of states at the Fermi level from 0.54 to 0.74 per eV per atom. So large a change may come from a sharp peak, and is then unreliable."]}, "run_times": {"this_property": ["HSE06 single point with band energies, 4 runs (6 atoms, 147 k-points, spin-polarised): from 6.3 min (bands at 13 k-points) to 11 min (bands at 16 k-points) on 16 vCPUs (Intel Xeon), summing to 40 min.", "PBEsol+U single point, 2 runs (6 atoms, 16 k-points, spin-polarised): 7 to 9 s each on 4 vCPUs (Intel Xeon).", "PBEsol+U search for the lowest filling of the orbitals (6 atoms, 16 k-points, spin-polarised, light settings): 2.1 min on 4 vCPUs (Intel Xeon).", "Together these used 11 vCPU-hours."]}}